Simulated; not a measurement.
{"material": "amorphous SiO₂/largely crystalline HfO₂ with an oxide layer of 75% Lu and 25% La", "family": "dipole layers between amorphous silica and largely crystalline hafnia", "design": {"dopant": "La", "codopant": "Lu", "share": 75}, "added_cations_1e14_per_cm2": {"La": 1.81, "Lu": 5.44}, "method": "Learned potentials made this structure. NEP89 quenched the two films, and PET-MAD relaxed them, and then, with every mass set to 25 u, melted the middle of the stack at 5000 K, held it at 3200 K for 4.5 ps, cooled it to 1400 K in 9 ps and then to 100 K, and relaxed it. r²SCAN at 500 eV (PAW, Γ point, dipole correction) then relaxed it for up to 12 steps, towards 0.12 eV/Å. Atoms tagged 0 stayed where the potentials put them, and those tagged 2 moved as one body. The undoped stacks' and crystalline oxides' values were calculated beforehand in the DFT code, with the same PAW files. A threshold shift is the vacuum step of a blank, which is the same stack with a layer of HfO₂, less this stack's.", "check_against_measurements": "This method missed its check: for six elements, differences between mean shifts were 0.32 V off, where 0.25 was allowed and predicting no change gives 0.44. That supports a large change's direction, and not its size. The other quantities are unchecked. No measured shift was compared for Lu.", "limits": "There is no silicon channel, gate metal or fixed charge, and the layer was put at the interface by hand. The potentials have no explicit long-range electrostatics. PET-MAD's energies favour large dipoles more than r²SCAN's do, so it probably exaggerates differences between layers. The slab's free faces can set its gap. The melt's height is fixed by an assumed volume for each oxide, which the added thickness mostly repeats.", "note": "This is one small glass. Its step scatters from glass to glass by 0.6 to 1.2 V, depending on the layer, so only the mean of many is a prediction. A state's shares are as the DFT code divides it among the atoms, and another division would give other shares.", "zero_of_the_shifts": "The blank only adds HfO₂ to HfO₂, which should shift nothing, yet its vacuum step lies 0.26 ± 0.05 V from that of the stack with no layer, for an unknown cause. So the zero of these shifts is unsure by about that much, and those from the blank were mostly more negative than the measured ones.", "threshold_shift_of_all_cells_V": {"mean": -0.294, "standard_error": 0.073, "cells": 128, "mean_from_the_stack_with_no_layer": -0.029}, "r2SCAN": {"vacuum_step_hafnia_less_silica_eV": -0.07, "slab_gap_eV": 3.876, "highest_filled_state_shares": {"Si": 0.0, "O": 0.93, "Hf": 0.06, "Lu": 0.01, "La": 0.0}, "lowest_empty_state_shares": {"Si": 0.2, "O": 0.68, "Hf": 0.05, "Lu": 0.06, "La": 0.02}, "threshold_shift_V": -1.536, "largest_force_left_eV_per_angstrom": 0.101, "dopants": {"La": {"effective_coordination_number": 5.8, "oxygen_bond_angstrom": 2.439, "share_of_its_oxygens_on_Si": 0.5, "share_of_its_oxygens_on_Hf": 0.57}, "Lu": {"effective_coordination_number": 4.92, "oxygen_bond_angstrom": 2.171, "share_of_its_oxygens_on_Si": 0.4, "share_of_its_oxygens_on_Hf": 0.6}}, "Si_O_Si_bridges": 42, "oxygens_on_one_Si": 12, "O_O_bonds": 0}, "structure_from_the_learned_potentials": {"cell_angstrom": [10.5, 10.5, 29.0], "elements": "Si Si O O Si O O Si O Si Si Si O O O O Si Si O O O O Si O O O O O Si O Si O O O O O Si O Si O Si O O O O O O O O O Si O Si Si Si Si O Si O O O O O Si Si O O O O O O Si O Hf O Hf O O O O O O O O O Hf O Hf Hf O O O O O O Hf Hf O Hf Hf O O O O O O Hf Hf O Hf Hf Hf O O Hf O Hf O O Hf O Hf O O Hf Hf O Hf O O O O O O Hf O O O O Hf O Hf O O O O O Lu O O Lu O O O Lu Lu O O La Lu O La Lu O", "tags": "01100001000110100010110101011010010101101011100000010111000111101101010122212111112121121221121211112112222111212221222222221211222111221122111111111111111111111111", "positions_angstrom": [[4.136, 7.156, 6.226], [7.91, 0.518, 11.515], [7.686, 1.968, 10.688], [8.192, 3.64, 8.544], [0.783, 10.255, 5.878], [3.46, 0.611, 8.91], [5.888, 6.121, 8.445], [1.725, 9.205, 12.015], [10.328, 5.417, 7.823], [1.398, 2.364, 6.372], [1.23, 7.497, 5.797], [7.99, 7.535, 13.324], [8.276, 9.658, 10.648], [1.045, 3.868, 5.948], [3.698, 3.894, 16.067], [9.166, 0.664, 8.743], [3.33, 0.616, 7.303], [4.938, 7.411, 8.842], [4.296, 2.678, 13.754], [4.761, 0.127, 6.764], [1.748, 3.438, 14.281], [10.096, 4.411, 13.272], [5.347, 4.935, 7.423], [2.924, 10.314, 11.385], [4.253, 4.158, 8.332], [6.532, 8.022, 12.892], [7.31, 9.97, 6.979], [1.455, 6.651, 9.718], [9.442, 8.515, 10.778], [4.71, 5.647, 6.107], [8.498, 3.286, 10.111], [0.608, 2.029, 7.753], [0.932, 1.259, 5.243], [1.08, 0.833, 10.006], [3.703, 7.352, 7.785], [3.07, 2.571, 10.42], [5.804, 9.42, 7.048], [5.408, 3.656, 10.759], [8.519, 4.527, 12.833], [8.168, 1.87, 6.598], [10.463, 1.578, 9.141], [9.794, 10.191, 6.474], [8.436, 8.137, 14.785], [6.343, 0.43, 12.085], [2.472, 7.713, 11.937], [0.265, 6.257, 5.354], [1.03, 7.616, 7.427], [5.348, 8.243, 5.979], [2.071, 10.156, 6.896], [5.714, 8.797, 8.551], [7.937, 3.423, 6.971], [10.053, 2.821, 10.07], [8.584, 0.428, 7.222], [2.658, 1.016, 10.229], [4.032, 3.887, 10.005], [2.776, 6.7, 10.646], [6.418, 3.913, 6.794], [10.377, 4.962, 6.261], [2.784, 7.264, 5.369], [3.224, 5.15, 10.711], [7.989, 5.898, 13.581], [8.414, 4.515, 11.176], [0.928, 5.778, 15.32], [0.256, 6.779, 8.592], [3.201, 2.804, 14.927], [9.065, 7.664, 12.1], [2.973, 2.084, 6.673], [9.577, 7.59, 9.406], [0.846, 8.879, 5.027], [7.616, 3.341, 13.378], [8.918, 4.305, 6.016], [0.487, 4.409, 14.659], [3.497, 0.288, 23.909], [10.116, 7.285, 22.445], [5.983, 2.036, 22.145], [5.962, 7.061, 18.782], [5.98, 5.535, 22.153], [2.164, 7.425, 19.809], [3.303, 7.87, 16.101], [6.878, 5.235, 18.839], [4.625, 7.25, 20.325], [9.767, 9.507, 18.189], [0.731, 9.034, 22.153], [9.047, 0.673, 12.613], [0.729, 5.536, 22.159], [0.58, 3.793, 18.763], [2.063, 0.267, 20.078], [2.204, 2.036, 23.537], [5.815, 0.43, 18.53], [8.745, 3.784, 23.914], [8.706, 2.041, 21.95], [7.399, 0.036, 19.753], [9.916, 0.333, 20.293], [3.459, 2.043, 21.953], [6.489, 10.145, 16.753], [10.116, 3.786, 22.442], [3.215, 2.103, 19.84], [7.906, 7.87, 17.983], [8.587, 5.68, 19.859], [8.554, 1.764, 19.89], [5.981, 9.035, 22.15], [2.331, 9.706, 17.835], [9.553, 3.744, 20.298], [3.457, 9.034, 21.957], [3.494, 3.785, 23.912], [8.703, 5.534, 21.957], [2.202, 5.534, 23.542], [3.216, 9.061, 19.718], [6.028, 6.962, 16.497], [8.69, 8.825, 19.77], [2.202, 9.034, 23.541], [8.438, 2.716, 16.717], [8.745, 0.288, 23.904], [8.744, 7.285, 23.916], [7.451, 9.034, 23.538], [9.869, 7.221, 20.276], [10.119, 0.286, 22.437], [6.304, 3.784, 23.963], [3.454, 5.534, 21.956], [7.453, 2.036, 23.534], [3.494, 7.284, 23.91], [4.869, 0.286, 22.439], [6.306, 0.287, 23.963], [1.054, 3.784, 23.969], [3.062, 5.64, 19.849], [7.451, 5.534, 23.54], [7.033, 4.037, 16.353], [0.806, 0.323, 18.433], [1.056, 0.286, 23.964], [1.054, 7.287, 23.973], [6.303, 7.286, 23.966], [4.485, 1.888, 18.193], [4.635, 0.317, 20.257], [10.026, 3.528, 15.687], [4.866, 3.785, 22.438], [8.705, 9.032, 21.955], [4.51, 3.767, 20.155], [9.46, 5.019, 18.092], [0.731, 2.037, 22.15], [4.866, 7.283, 22.439], [7.302, 7.336, 20.292], [5.15, 8.655, 16.149], [2.653, 1.354, 15.385], [1.908, 3.843, 20.276], [4.895, 8.943, 18.298], [1.76, 5.27, 18.183], [1.453, 9.707, 13.495], [5.017, 9.315, 12.51], [4.225, 7.472, 10.286], [0.432, 9.105, 11.063], [5.408, 3.842, 17.862], [8.479, 1.166, 15.592], [1.752, 2.186, 18.322], [4.499, 9.552, 14.452], [5.892, 2.605, 12.493], [2.792, 5.844, 16.472], [4.321, 5.753, 18.204], [9.746, 2.054, 18.24], [0.012, 1.292, 14.214], [2.3, 9.78, 15.579], [7.138, 2.215, 18.397], [8.21, 6.091, 16.323], [8.664, 9.649, 16.372], [0.292, 10.412, 16.039]]}, "structure_after_r2SCAN": {"cell_angstrom": [10.5, 10.5, 29.0], "elements": "Si Si O O Si O O Si O Si Si Si O O O O Si Si O O O O Si O O O O O Si O Si O O O O O Si O Si O Si O O O O O O O O O Si O Si Si Si Si O Si O O O O O Si Si O O O O O O Si O Hf O Hf O O O O O O O O O Hf O Hf Hf O O O O O O Hf Hf O Hf Hf O O O O O O Hf Hf O Hf Hf Hf O O Hf O Hf O O Hf O Hf O O Hf Hf O Hf O O O O O O Hf O O O O Hf O Hf O O O O O Lu O O Lu O O O Lu Lu O O La Lu O La Lu O", "tags": "01100001000110100010110101011010010101101011100000010111000111101101010122212111112121121221121211112112222111212221222222221211222111221122111111111111111111111111", "positions_angstrom": [[4.136, 7.156, 6.226], [7.774, 0.351, 11.312], [7.578, 1.833, 10.534], [8.192, 3.64, 8.544], [0.783, 10.255, 5.878], [3.46, 0.611, 8.91], [5.888, 6.121, 8.445], [1.605, 9.133, 11.88], [10.328, 5.417, 7.823], [1.398, 2.364, 6.372], [1.23, 7.497, 5.797], [7.843, 7.344, 13.106], [8.144, 9.503, 10.43], [1.045, 3.868, 5.948], [3.491, 3.555, 15.801], [9.166, 0.664, 8.743], [3.33, 0.616, 7.303], [4.938, 7.411, 8.842], [4.058, 2.355, 13.49], [4.761, 0.127, 6.764], [1.538, 3.131, 14.042], [9.935, 4.178, 13.047], [5.347, 4.935, 7.423], [2.829, 10.234, 11.314], [4.253, 4.158, 8.332], [6.413, 7.788, 12.568], [7.31, 9.97, 6.979], [1.45, 6.604, 9.69], [9.349, 8.43, 10.667], [4.71, 5.647, 6.107], [8.408, 3.18, 10.073], [0.608, 2.029, 7.753], [0.932, 1.259, 5.243], [1.057, 0.823, 9.99], [3.703, 7.352, 7.785], [3.026, 2.558, 10.396], [5.804, 9.42, 7.048], [5.39, 3.576, 10.715], [8.355, 4.334, 12.7], [8.168, 1.87, 6.598], [10.448, 1.583, 9.142], [9.794, 10.191, 6.474], [8.192, 7.927, 14.58], [6.212, 0.237, 11.862], [2.414, 7.672, 11.878], [0.265, 6.257, 5.354], [1.03, 7.616, 7.427], [5.348, 8.243, 5.979], [2.071, 10.156, 6.896], [5.714, 8.797, 8.551], [7.937, 3.423, 6.971], [9.985, 2.781, 10.098], [8.584, 0.428, 7.222], [2.627, 0.997, 10.218], [4.018, 3.85, 9.99], [2.756, 6.655, 10.621], [6.418, 3.913, 6.794], [10.377, 4.962, 6.261], [2.784, 7.264, 5.369], [3.242, 5.129, 10.698], [7.844, 5.718, 13.404], [8.213, 4.42, 11.075], [0.739, 5.505, 15.045], [0.256, 6.779, 8.592], [2.977, 2.475, 14.677], [9.007, 7.564, 11.985], [2.973, 2.084, 6.673], [9.504, 7.502, 9.315], [0.846, 8.879, 5.027], [7.482, 3.14, 13.266], [8.918, 4.305, 6.016], [0.294, 4.121, 14.44], [3.134, -0.141, 23.576], [9.754, 6.857, 22.113], [5.62, 1.608, 21.813], [5.621, 6.68, 18.482], [5.617, 5.106, 21.82], [1.823, 7.011, 19.484], [3.054, 7.553, 15.772], [6.55, 4.866, 18.498], [4.275, 6.862, 19.999], [9.488, 9.035, 17.901], [0.368, 8.605, 21.82], [8.925, 0.473, 12.383], [0.366, 5.108, 21.826], [0.278, 3.379, 18.422], [1.733, -0.141, 19.78], [1.841, 1.608, 23.205], [5.495, 0.039, 18.212], [8.382, 3.356, 23.581], [8.343, 1.612, 21.617], [7.083, -0.368, 19.4], [9.575, -0.086, 19.97], [3.096, 1.614, 21.621], [6.197, 9.821, 16.427], [9.753, 3.357, 22.11], [2.887, 1.682, 19.508], [7.511, 7.543, 17.663], [8.245, 5.244, 19.548], [8.231, 1.357, 19.57], [5.618, 8.606, 21.817], [2.015, 9.28, 17.563], [9.235, 3.325, 19.971], [3.094, 8.605, 21.624], [3.132, 3.357, 23.579], [8.34, 5.106, 21.624], [1.84, 5.106, 23.209], [2.886, 8.647, 19.399], [5.679, 6.544, 16.132], [8.347, 8.407, 19.452], [1.839, 8.606, 23.208], [8.15, 2.445, 16.468], [8.382, -0.14, 23.571], [8.381, 6.857, 23.583], [7.088, 8.605, 23.205], [9.514, 6.778, 19.929], [9.756, -0.143, 22.104], [5.941, 3.356, 23.63], [3.091, 5.106, 21.623], [7.09, 1.608, 23.201], [3.131, 6.856, 23.578], [4.506, -0.142, 22.106], [5.943, -0.141, 23.631], [0.691, 3.355, 23.637], [2.713, 5.231, 19.528], [7.088, 5.106, 23.208], [6.717, 3.699, 16.043], [0.47, -0.087, 18.147], [0.693, -0.142, 23.631], [0.691, 6.859, 23.64], [5.94, 6.858, 23.633], [4.164, 1.484, 17.869], [4.304, -0.105, 19.924], [9.819, 3.235, 15.45], [4.503, 3.357, 22.105], [8.342, 8.603, 21.622], [4.184, 3.35, 19.826], [9.085, 4.542, 17.753], [0.368, 1.609, 21.817], [4.503, 6.855, 22.107], [6.964, 6.917, 19.976], [4.919, 8.294, 15.828], [2.426, 1.038, 15.143], [1.573, 3.429, 19.944], [4.596, 8.559, 17.952], [1.45, 4.854, 17.831], [1.188, 9.569, 13.332], [4.874, 9.076, 12.228], [4.202, 7.472, 10.278], [0.358, 9.019, 10.868], [5.095, 3.449, 17.556], [8.227, 0.901, 15.335], [1.434, 1.768, 17.992], [4.281, 9.227, 14.149], [5.768, 2.373, 12.383], [2.585, 5.529, 16.189], [4.005, 5.372, 17.908], [9.432, 1.629, 17.936], [-0.193, 1.067, 14.081], [2.059, 9.465, 15.373], [6.821, 1.858, 18.093], [7.877, 5.77, 16.057], [8.373, 9.385, 16.129], [0.047, 10.128, 15.865]]}, "run_times": ["melt and quench of 2 cells with the learned potential PET-MAD, 64 runs (164 atoms): 2,063 to 4,478 s each on 4 vCPUs (AMD EPYC, Intel Xeon).", "r²SCAN relaxation, 128 runs (164 atoms): 134 to 1,118 s each on 16 vCPUs (AMD EPYC, Intel Xeon).", "HSE06 single point, 4 runs (164 atoms): 460 to 933 s each on 16 vCPUs (AMD EPYC, Intel Xeon)."]}